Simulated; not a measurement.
{"formula": "ThTc2", "space_group": "P6_3/mmc", "property": "orbital make-up of the electronic states", "method": {"name": "r²SCAN, with Löwdin's projections of the states", "program": "our DFT code", "known_error": "In our tests on 61 crystals, our DFT code and VASP agreed within 0.05 eV on a centre and 1 point on a share nine times in ten, but another choice of orbitals often changes a share by 10 to 60% of itself, and typically moves a centre by 0.1 eV, or by 0.3 for an early metal's d and 0.7 for a metal's p."}, "notes": ["Our DFT code projects the states on free atoms' orbitals, made orthogonal by Löwdin's method, and our own script averages over energy, so counts and shares are approximate.", "A shell's centre is the mean energy of the middle 80% of its filled states, over all its element's atoms, and its marks are the means around their 10% and 90% points. Its count includes its share of the bonds, so a formally empty shell has one too.", "Energies are from the Fermi level, and states are counted down to −12 eV, or −17 for Th 6d. A shell may have gaps between its marks, so its centre is a mean and needn't be a level. Weight in a distant band can pull a mark far out, and the centre too.", "Densities of states are of both spins, and are converged to about 5%, except beside narrow peaks and in dips. Those at the Fermi level are averaged over about 0.1 eV, so beside a steep edge they take in its tail.", "The rest of the states lies in shells that aren't named, such as most elements' outer s, or in no orbital, as between the atoms. Most metals' empty p shells aren't projected on, so their neighbours' counts and shares take in part of that weight.", "The d shell of Th is wide enough to take in part of the neighbours' states, so its weight in the filled states and at the Fermi level can be too high.", "The f shell of Th is empty in the free atom, so its count is mixed in from other states, and its weight in the filled states and at the Fermi level depends much on the projection.", "These states are calculated without spin–orbit coupling, which would split Th 5f and Th 6d."], "caution": "The crystal's structure or ground state is in some doubt; see the notes after the results.", "values": {"filled_shells": {"Th 6d": {"electrons_per_atom": 2.9, "centre_eV": -2.53, "lower_mark_eV": -4.3, "upper_mark_eV": -0.7}, "Th 5f": {"electrons_per_atom": 0.6, "centre_eV": -1.5, "lower_mark_eV": -3.4, "upper_mark_eV": -0.3}, "Tc 4d": {"electrons_per_atom": 6.0, "centre_eV": -2.32, "lower_mark_eV": -4.2, "upper_mark_eV": -0.5}}, "states_at_the_fermi_level_per_eV_per_atom": 0.74, "mean_states_per_eV_per_atom_in_ranges_from_the_fermi_level": {"−1.5 to 0 eV": 1.14, "−0.3 to 0 eV": 0.87, "0 to 0.3 eV": 0.77, "0 to 1.5 eV": 1.1}, "shares_at_the_fermi_level_percent": {"Tc 4d": 68, "Th 6d": 13, "Th 5f": 8, "the rest": 11}, "states_at_the_fermi_level_per_eV_per_atom_of_its_element": {"Th 6d": 0.28, "Th 5f": 0.19, "Tc 4d": 0.75}}, "structure": {"cell": {"a": 5.229, "c": 9.789}, "sites": [["Th", "4f", "1/3", "2/3", 0.0648], ["Tc", "2a", 0, 0, 0], ["Tc", "6h", 0.8306, 0.6612, 0.25]], "relaxed_in": "r²SCAN", "starting_structure": "a calculated one from the Materials Project"}, "ground_state": {"method": "r²SCAN", "program": "our DFT code", "energy_above_hull_meV_per_atom": 0, "magnetic_order": "none"}, "notes_on_the_results": {"notes": ["Within 1.5 eV of the Fermi level the density of states, per eV and atom and averaged over about 0.1 eV, is highest (1.69) at +1.10 eV. Within 1.5 eV of the Fermi level it is lowest (0.74) at the Fermi level.", "The remaining notes are on the crystal's structure and ground state.", "Learned potentials relaxed some other structures of this formula and put them higher, and DFT didn't calculate them, so one may still be lower."]}, "run_times": {"this_property": ["Our DFT code, r²SCAN single point with density of states (12 atoms, 256 k-points, 1,575-point k-mesh for the density of states): 25 s on 16 vCPUs (AMD EPYC)."]}}